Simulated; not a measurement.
{"formula": "TiNbAl2", "space_group": "I-4m2", "property": "plasma frequency and Fermi velocity", "method": {"name": "r²SCAN", "program": "The DFT code and BoltzTraP2 26.3.1", "known_error": "In our tests on 28 metals, its plasma frequencies missed the measured ones by 13% in the median and were mostly too high, most of all in the magnets Fe and FeSn, at 1.7 and 2.6 times the measured."}, "notes": ["BoltzTraP2 interpolated the bands from 278 irreducible k-points. The sums over the Fermi surface are at 300 K, without spin–orbit coupling. The plasma frequency is Drude's, unscreened. All electrons are taken to have one mean free path λ, which isn't calculated. Correlations that make electrons heavier are left out."], "structure": {"cell": {"a": 3.871, "c": 8.781}, "sites": [["Ti", "2a", 0, 0, 0], ["Nb", "2c", 0, 0.5, 0.25], ["Al", "2b", 0, 0, 0.5], ["Al", "2d", 0, 0.5, 0.75]], "relaxed_in": "r²SCAN", "starting_structure": "a calculated one from the Alexandria database"}, "values": {"plasma_frequency_eV": 3.95, "rms_fermi_velocity_1e5_m_per_s": 3.82, "resistivity_times_mean_free_path_1e-16_ohm_m2": 13.4, "lowest_plasma_frequency_eV": 3.63, "highest_plasma_frequency_eV": 4.51, "resistivity_times_mean_free_path_along_best_axis_1e-16_ohm_m2": 10.9, "resistivity_times_mean_free_path_along_worst_axis_1e-16_ohm_m2": 15.2}, "ground_state": {"method": "r²SCAN", "program": "dft", "energy_above_hull_meV_per_atom": 54, "magnetic_order": "none"}, "notes_on_the_results": {"notes": ["The plasma frequency is 3.63 eV in the ab plane and 4.51 along c, with a root mean square of 3.95. On their own k-mesh, these sums have 0.67 states per eV and atom at the Fermi level.", "The resistivity times λ is 15.2 × 10⁻¹⁶ Ω m² in the ab plane and 10.9 along c, with a harmonic mean of 13.4.", "The remaining notes are on the crystal's structure and ground state.", "The crystal lies 54 meV per atom above another structure of this formula, one from Alexandria in space group P4/mmm."]}, "run_times": {"this_property": ["r²SCAN single point with band energies, 3 runs (4 atoms, 800 k-points): from 17 s (bands at 114 k-points) to 27 s (bands at 320 k-points) on 4 vCPUs (Intel Xeon), summing to 67 s.", "BoltzTraP2, band interpolation and Boltzmann transport, 2 runs (4 atoms, 4 bands): 5 s (114 irreducible k-points) and 6 s (278 irreducible k-points) on 4 vCPUs (AMD EPYC).", "Together these used 5.2 vCPU-minutes."]}}